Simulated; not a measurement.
{"formula": "K2Cu3MgF12", "space_group": "R-3m", "property": "orbital make-up of the electronic states", "method": {"name": "r²SCAN, with Löwdin's projections of the states", "program": "our DFT code", "known_error": "In our tests on 61 crystals, our DFT code and VASP agreed within 0.05 eV on a centre and 1 point on a share nine times in ten, but another choice of orbitals often changes a share by 10 to 60% of itself, and typically moves a centre by 0.1 eV, or by 0.3 for an early metal's d and 0.7 for a metal's p."}, "notes": ["Our DFT code projects the states on free atoms' orbitals, made orthogonal by Löwdin's method, and our own script averages over energy, so counts and shares are approximate.", "A shell's centre is the mean energy of the middle 80% of its filled states, over all its element's atoms, and its marks are the means around their 10% and 90% points. Its count includes its share of the bonds, so a formally empty shell has one too.", "What a shell has below the lowest energy that is counted, as in the 2s bands of N, O and F, is left out, so its count can be short.", "Energies are from the Fermi level, and states are counted down to −12 eV, or −17 for K 3p. A shell may have gaps between its marks, so its centre is a mean and needn't be a level. Weight in a distant band can pull a mark far out, and the centre too.", "Densities of states are of both spins, and are converged to about 5%, except beside narrow peaks and in dips. Those at the Fermi level are averaged over about 0.1 eV, so beside a steep edge they take in its tail.", "The empty d shell of K isn't projected on, though those of Ca, Sr and Ba are. So the other atoms' figures take in part of that weight, and can read up to about a fifth higher than they would beside one of those three.", "The rest of the states lies in shells that aren't named, such as most elements' outer s, or in no orbital, as between the atoms. Most metals' empty p shells aren't projected on, so their neighbours' counts and shares take in part of that weight.", "The remaining notes are on the crystal's structure and ground state.", "Without a U, r²SCAN can turn an insulating oxide or halide with moments into a metal.", "r²SCAN can give a metal moments that are too large, or that the real one lacks, and can choose the wrong order."], "caution": "The crystal's structure or ground state is in some doubt; see the notes after the results.", "structure": {"cell": {"a": 7.21, "c": 17.13}, "sites": [["K", "6c", 0, 0, 0.352], ["Cu", "9d", 0.5, 0, 0.5], ["Mg", "3a", 0, 0, 0], ["F", "18h", 0.1281, 0.8719, 0.1903], ["F", "18h", 0.1341, 0.8659, 0.9398]], "relaxed_in": "r²SCAN", "starting_structure": "a calculated one from the Alexandria database"}, "values": {"filled_shells": {"K 3p": {"electrons_per_atom": 6.0, "centre_eV": -12.33, "lower_mark_eV": -12.4, "upper_mark_eV": -12.3}, "Cu 3d": {"electrons_per_atom": 8.8, "centre_eV": -3.98, "lower_mark_eV": -6.4, "upper_mark_eV": -1.9}, "F 2p": {"electrons_per_atom": 5.7, "centre_eV": -3.9, "lower_mark_eV": -6.1, "upper_mark_eV": -2.3}}, "states_at_the_fermi_level_per_eV_per_atom": 0.24, "mean_states_per_eV_per_atom_in_ranges_from_the_fermi_level": {"−1.5 to 0 eV": 0.072, "−0.3 to 0 eV": 0.14, "0 to 0.3 eV": 0.19, "0 to 1.5 eV": 0.18}, "shares_at_the_fermi_level_percent": {"Cu 3d": 63, "F 2p": 35, "the rest": 3}, "states_at_the_fermi_level_per_eV_per_atom_of_its_element": {"Cu 3d": 0.91, "F 2p": 0.13}}, "ground_state": {"method": "r²SCAN", "program": "our DFT code", "energy_above_hull_meV_per_atom": 7, "magnetic_order": "ferrimagnetic", "kind_of_order_is_decided_in_this_method": false}, "notes_on_the_results": {"notes": ["Within 1.5 eV of the Fermi level the density of states, per eV and atom and averaged over about 0.1 eV, is highest (0.44) at +0.60 eV. It stays above half of that from +0.48 to +0.97 eV. Within 1.5 eV of the Fermi level it is lowest (0.000) at the upper end of that range.", "The remaining notes are on the crystal's structure and ground state.", "The magnetic order is undecided, since the lowest states are too close to rank with confidence.", "In its magnetic order, a distortion strains the crystal by up to 1.0% and shifts atoms by up to 0.05 Å, which is averaged out in the structure that is given.", "The ground state's Fermi level lies about 0.4 eV above a gap of about 0.7 eV, with 1 electron between them for every 18 atoms."]}, "run_times": {"this_property": ["Our DFT code, r²SCAN single point with density of states (18 atoms, 6×6×6 k-mesh, 11×11×11 k-mesh for the density of states, spin-polarised): 70 s on 16 vCPUs (AMD EPYC)."]}}